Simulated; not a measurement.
{"formula": "Zr2Au", "space_group": "C2/m", "property": "Bader charges", "method": {"name": "r²SCAN, with Bader's analysis of the density", "program": "our DFT code", "known_error": "In our tests on over 100 crystals, our DFT code's and VASP's mean charges of an element differed by 0.01 e in the median, and by about 0.3 e at most, in perchlorates, where our DFT code's match a calculation with all the electrons."}, "notes": ["Sites are numbered by element in the order of the structure's list, and are given only where an element's atoms differ by 0.05 e or more.", "A Bader charge is not an oxidation state: in a salt it's usually smaller, and in an alloy it also counts how the atoms share the space.", "Our own script averages the atoms' charges, and gives any maximum of the density on a bond between two like atoms of a non-metal or metalloid to those atoms.", "Electrons between the atoms, as in an electride, count as an atom's unless the density has a maximum there.", "The values leave out spin–orbit coupling."], "values": {"mean_charges_e": {"Zr": 0.73, "Au": -1.46}, "charges_of_unlike_sites_e": {"Zr1": 0.67, "Zr2": 0.8}, "mean_basin_volumes_Å3": {"Zr": 18.9, "Au": 25.3}}, "structure": {"cell": {"a": 12.195, "b": 3.367, "c": 6.368, "beta": 104.87}, "sites": [["Zr", "4i", 0.0195, 0, 0.2588], ["Zr", "4i", 0.3225, 0, 0.3789], ["Au", "4i", 0.3385, 0, 0.9296]], "relaxed_in": "r²SCAN", "starting_structure": "a calculated one from the Alexandria database"}, "ground_state": {"method": "r²SCAN", "program": "our DFT code", "energy_above_hull_meV_per_atom": 78, "magnetic_order": "none"}, "notes_on_the_results": {"notes": ["The remaining notes are on the crystal's structure and ground state.", "The crystal lies 78 meV per atom above another structure of this formula, a measured one (COD 1510330) in space group I4/mmm."]}, "run_times": {"this_property": ["Our DFT code, r²SCAN single point with Bader charges (6 atoms, 768 k-points): 63 s on 4 vCPUs (Intel Xeon)."]}}